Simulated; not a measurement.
{"formula": "Nb2NiZn3", "space_group": "P6_3/mmc", "property": "relaxed structure and formation energy", "method": {"name": "r²SCAN", "program": "dft", "known_error": "On magnetic metals in our tests, it missed measured formation enthalpies by 0.08 eV per atom and volumes by 2% on average. Its competing phases and elements may have used any of our builds. Put on one zero, their energies agreed within 0.13 meV per atom in nine of ten, but about one magnetic run in fifty ended in another state."}, "notes": ["A learned potential took the relaxation's first steps, and DFT finished it. No distortion of lower symmetry was looked for, except any that an order of spins or orbitals brings, so the crystal may be unstable against one.", "The hull is built from a list of measured and predicted phases of these elements, in the same method. Most of those were relaxed by a learned potential and then loosely by DFT, which in a few left the potential's cell as it was.", "In our tests the cohesive energies of 22 transition metals missed by 0.4 eV per atom on average, and a compound carries its elements' errors in proportion.", "The states at the Fermi level are averaged over about 0.1 eV.", "The formation energy is relative to bcc Nb, ferromagnetic fcc Ni and hcp Zn.", "Our list of phases has no other structure of this formula, so none was compared."], "caution": "Some of these results are doubtful; see the notes after them.", "structure": {"cell": {"a": 4.973, "c": 7.957}, "sites": [["Nb", "4f", "1/3", "2/3", 0.0637], ["Ni", "2a", 0, 0, 0], ["Zn", "6h", 0.8317, 0.6634, 0.25]], "relaxed_in": "r²SCAN", "before_relaxation": {"source": "a calculated one from the Alexandria database", "space_group": "P6_3/mmc", "cell": {"a": 5.024, "c": 8.023}, "sites": [["Nb", "4f", "1/3", "2/3", 0.0647], ["Ni", "2a", 0, 0, 0], ["Zn", "6h", 0.8315, 0.663, 0.25]]}}, "values": {"formation_energy_eV_per_atom": -0.204, "energy_above_hull_meV_per_atom": 35, "cohesive_energy_eV_per_atom": 3.86, "band_gap_eV": 0.0, "states_at_fermi_level_per_eV_per_atom": 0.67, "unenhanced_sommerfeld_coefficient_mJ_per_K2_per_mol_of_atoms": 1.57, "density_g_per_cm3": 8.59, "volume_Å3_per_atom": 14.2, "magnetic_order": "ferromagnetic", "kind_of_order_is_decided_in_this_method": true, "net_moment_μB_per_formula_unit": 1.12, "dimensions_of_bonding": 3, "is_polar": false, "nearest_neighbours_Å": {"Ni–Zn": 2.46, "Nb–Zn": 2.87}, "neighbours": {"Nb": "9 Zn (3 at 2.87 and 6 at 2.89 Å), 3 Ni at 2.92 Å and 4 Nb (1 at 2.96 and 3 at 3.04 Å)", "Ni": "6 Zn at 2.46 Å and 6 Nb at 2.92 Å [icosahedron]", "Zn": "2 Ni at 2.46 Å, 4 Zn (2 at 2.46 and 2 at 2.51 Å) and 6 Nb (2 at 2.87 and 4 at 2.89 Å) [icosahedron]"}, "shortest_distances_of_other_pairs_Å": {"Ni–Ni": 3.98}, "lowest_mixture_of_other_formulas": [{"formula": "NbZn2", "space_group": "P6_3/mmc", "share_of_atoms": 0.75, "formation_energy_eV_per_atom": -0.232, "structure_is_from": "the Materials Project"}, {"formula": "NbNi3", "space_group": "Pmmn", "share_of_atoms": 0.178, "formation_energy_eV_per_atom": -0.281, "structure_is_from": "the Materials Project"}, {"formula": "Nb7Ni6", "space_group": "R-3m", "share_of_atoms": 0.072, "formation_energy_eV_per_atom": -0.21, "structure_is_from": "the Materials Project"}], "energy_above_that_mixture_meV_per_atom": 35}, "notes_on_the_results": {"notes": ["DFT often gives a metal weak moments that the real one lacks, so this one's may not be real."]}, "run_times": {"relaxation_and_ground_state": ["The learned potential PET-OMat, first guess at the structure, which DFT may not use (12 atoms): 8 s on 4 vCPUs (AMD EPYC).", "r²SCAN single point, 9 runs (12 atoms): from 9 s (245 k-points, light settings) to 23 s (245 k-points, spin-polarised, light settings) on 4 vCPUs (AMD EPYC), summing to 2.5 min.", "r²SCAN single point, 5 runs (spin-polarised): from 14 s to 24 s (both of those: 24 atoms, 120 k-points, light settings) on 16 vCPUs (AMD EPYC), summing to 87 s.", "r²SCAN relaxation (12 atoms, 320 k-points, spin-polarised, 5 steps): 8 s on 16 vCPUs (AMD EPYC).", "r²SCAN single point, 2 runs (12 atoms, 245 k-points, spin-polarised, light settings): 49 s to 2.2 min each on 4 vCPUs (AMD EPYC).", "r²SCAN single point with band energies (12 atoms, 700 k-points, bands at 129 k-points, spin-polarised): 22 s on 16 vCPUs (AMD EPYC).", "Together these used 54 vCPU-minutes."]}}